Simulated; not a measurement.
{"formula": "AgCoO2", "space_group": "P6_3/mmc", "property": "point defect", "of": {"defect": "C on O's site"}, "method": {"name": "r²SCAN supercell at one k-point, searched from several starting structures in PBEsol, corrected for its size, and set against HSE06's band edges", "program": "VASP 6.6.1, with our DFT code for the band edges and the permittivity, and pydefect 0.10.1 for the correction", "known_error": "Twenty-four acceptors' levels were 0.26 eV from measured ones on average, and mostly too deep; formation energies were 0.5 eV off for Schottky and Frenkel pairs, nearly all in halides, and a like calculation of neutral oxygen vacancies was 0.8 eV off."}, "notes": ["Charges from +2 to −2 were calculated, in a supercell of 96 atoms whose images lie 9.9 Å apart. There, at one mean-value k-point, away from Γ, VASP relaxed 16 defect structures with PBEsol, and then, with r²SCAN, the best at each charge that the defect held. A relaxation stops, often at its first step in the second functional, once it is predicted to gain under 4 meV more in the first or 8 meV in the second, and that gain is counted. One that runs out of steps may have up to 50 meV left. The size correction (after Kumagai and Oba) uses a static permittivity of 11.3 to 13.0 by axis.", "O₂ is taken as no richer than at 1000 K and 1 bar, and all else is at 0 K.", "The remaining notes are on the crystal's structure and ground state.", "r²SCAN puts Cu's and Ag's filled d levels too high, so such a compound's gap is typically 0.8 to 1.5 eV too narrow, and can close."], "caution": "Some of these results are doubtful; see the notes after them.", "structure": {"cell": {"a": 2.859, "c": 12.282}, "sites": [["Ag", "2c", "1/3", "2/3", 0.25], ["Co", "2a", 0, 0, 0], ["O", "4f", "1/3", "2/3", 0.0778]], "relaxed_in": "r²SCAN", "starting_structure": "a calculated one from the Materials Project"}, "values": {"host_band_gap_eV": 2.76, "stable_charges": null, "transition_levels": [{"charges": "0/-1", "above_valence_band_eV": null, "below_conduction_band_eV": null}, {"charges": "-1/-2", "above_valence_band_eV": 2.44, "below_conduction_band_eV": 0.33}], "formation_energy_with_fermi_level_at_valence_band_top_eV": {"0": null, "-1": 7.55, "-2": 9.98}, "formation_energy_with_fermi_level_in_mid_gap_eV": null, "growth_for_these_energies": {"favours_the_defect": "most", "chemical_potentials_from_elements_at_0_K_eV": {"C": -1.72, "O": -1.21}, "in_equilibrium_with": ["elemental Ag", "solid Co₃O₄ from the Materials Project", "solid CoCO₃ from the Materials Project"]}, "unpaired_electrons": {"0": 2, "-1": 1, "-2": 0}}, "ground_state": {"method": "r²SCAN", "program": "our DFT code", "energy_above_hull_meV_per_atom": 0, "magnetic_order": "none"}, "notes_on_the_results": {"notes": ["Aligned by the mean electrostatic potential, HSE06's valence-band top lies 1.18 eV below r²SCAN's, and its conduction-band bottom 0.53 eV above r²SCAN's, whose gap is 1.06 eV with the supercell's settings. Unless it is said below, a deep level stays put while those edges move, so its depth changes by that edge's shift.", "At a charge of −2, it has 3 Co at 1.88 Å and 1 Ag at 2.06 Å, where O had 3 Co at 1.91 Å and 1 Ag at 2.12 Å. At a charge of −1, with one unpaired electron and 71% of the atoms' spin on two Co, it has 3 Co at 1.84 to 1.92 Å and 1 Ag at 2.04 Å, where O had 3 Co at 1.91 Å and 1 Ag at 2.12 Å. At a charge of 0, with two unpaired electrons and 75% of the atoms' spin on three Co, it has 3 Co at 1.91 Å and 1 Ag at 2.02 Å, where O had 3 Co at 1.91 Å and 1 Ag at 2.12 Å.", "This method gives each carrier all of its band edge's move from r²SCAN to HSE06, or none of it, though a carrier may really take a part. Carriers that several atoms near the defect share are given none, which may leave the calculated state too low at a charge of 0. Carriers in a wide orbital are given all of it, which raises the calculated state by 4.7 eV at a charge of +2, and may be too much. So the energy at a charge of +2 or 0 turns on that, and isn't settled. That leaves the list of stable charges, the formation energy in mid-gap and the level (0/−1) unsettled.", "These further numbers aren't settled. At a charge of −1 the search for a trapped hole found one that is bound by 1.29 eV, but only 24% of it lies on its leading atom. The distortion that traps the hole costs 0.16 eV, so that its light would peak at 1.32 eV.", "These numbers aren't settled, and are only for information. With the Fermi level at the valence-band top, the formation energy came out at 8.64 eV at a charge of +2 and 5.85 eV at 0. Counted from the valence-band top, the runs put the level (0/−1) at 1.70 eV. In mid-gap the formation energy came out at 5.85 eV.", "The level (−1/−2) lies inside r²SCAN's own conduction band, and would leave the gap if it moved with that edge to HSE06's. Each charge's spin was chosen at a k-point that splits degenerate levels, and in PBEsol unless another came close there, so a higher one may be the true one. Only the nearest neighbours are listed, so longer bonds may be left out. The host's Co may turn high-spin beside a defect, which wasn't sought, so lower states may have been missed. HSE06 may make the gap of a non-magnetic compound of Co far too wide, as it does pyrite's by over 1 eV, so levels may lie nearer one edge or both than is given. The edges' error also passes into the formation energies of charged states, and of those with a shallow or localised carrier.", "With two or more holes, this defect may have a lower structure than the search found, since the atoms around it can then bond or move in more ways than were tried. So the values that this is likeliest to change aren't given, and the others are for the structures that were found."]}, "run_times": {"this_property": ["Our DFT code, r²SCAN single point (8 atoms, 128 k-points): 3 s on 4 vCPUs (AMD EPYC 9R45).", "Our DFT code, HSE06 single point with band energies (8 atoms, 300 k-points, bands at 4 k-points): 50 s on 16 vCPUs (Intel Xeon).", "Our DFT code, r²SCAN single point with band energies (8 atoms, 300 k-points, bands at 4 k-points): 6 s on 4 vCPUs (Intel Xeon).", "Our DFT code, r²SCAN DFPT Γ-point phonons, permittivity and Born charges with their ground state (8 atoms, 363 k-points, further k-points of its own for the field's response): 21 s on 16 vCPUs (AMD EPYC).", "pydefect, finite-size charge corrections, 22 runs: 2 to 3 s each on 4 vCPUs, summing to 51 s.", "Its runs, timed or not, include those on the perfect crystal, and any on an element, but not those behind its hull of competing phases."]}}